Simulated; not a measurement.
{"formula": "Mo3MnGa2C2", "space_group": "P3m1", "property": "surface energy and work function", "of": {"face": "(1 0 -1 0)", "terminations": ["Ga (out of Mo2Ga), with MoMn (out of MoMnGa) at 0.87 Å and 2 C at 1.75 Å beneath it as cut", "Ga (out of MoMnGa), with 2 Mo (out of Mo2Ga) at 0.87 Å and 2 C at 1.75 Å beneath it as cut"]}, "method": {"name": "r²SCAN on a slab", "program": "dft", "known_error": "In our r²SCAN tests on four faces of Fe and Ni, work functions were 0.25 to 1.0 eV too low, and Fe's mean surface energy matched measurement; other magnets' are untested."}, "notes": ["The slab was started in the crystal's magnetic order, and no other was tried at the face.", "The surface stress is rough: in our test on one face of a metal, it went from 0.8 to 1.9 N/m with the mesh and the thickness.", "The moments are sizes, for each element's outermost atoms, however deep those lie. Each is within a sphere whose radius is about 0.4 of its atom's shortest bond, so a change in that bond at the face changes the value by that alone.", "The cut isn't flat, but goes round some atoms.", "The slab's two sides differ, so its energy and stress are their means, and any pair of numbers is in the order of the terminations.", "The slab is bare and stoichiometric. A learned potential (PET-OMat) chose its cut and starting positions, from which r²SCAN relaxed it, with its middle held. A reconstruction may have been missed, and no other thickness was tried.", "The remaining notes are on the crystal's structure and ground state.", "r²SCAN can give a metal moments that are too large, or that the real one lacks, and can choose the wrong order."], "caution": "The crystal's structure or ground state is in some doubt; see the notes after the results.", "structure": {"cell": {"a": 3.026, "c": 12.918}, "sites": [["Mo", "1a", 0, 0, 0], ["Mo", "1a", 0, 0, 0.3295], ["Mo", "1b", "1/3", "2/3", 0.5129], ["Mn", "1b", "1/3", "2/3", 0.8304], ["Ga", "1a", 0, 0, 0.675], ["Ga", "1b", "1/3", "2/3", 0.1657], ["C", "1c", "2/3", "1/3", 0.4212], ["C", "1c", "2/3", "1/3", 0.9082]], "relaxed_in": "r²SCAN", "starting_structure": "a calculated one from the Open Quantum Materials Database", "slab": {"atoms": 32, "thickness_A": 10.5, "surface_cell": {"a": 3.03, "b": 12.92, "gamma": 90.0}}}, "values": {"mean_surface_energy_J_per_m2": 1.63, "work_function_eV": [4.27, 4.31], "mean_tensile_surface_stress_averaged_over_directions_N_per_m": 2.0, "outer_atoms_move_out_from_slab_middle_A": [{"Ga": -0.17}, {"Ga": -0.08}], "moment_within_spheres_of_topmost_atoms_μB": [{"Mn": 3.17}, {"Mn": 3.03}], "their_moment_within_spheres_in_the_crystal_μB": [{"Mn": 2.5}, {"Mn": 2.5}]}, "ground_state": {"method": "r²SCAN", "program": "dft", "energy_above_hull_meV_per_atom": 53, "magnetic_order": "ferromagnetic", "kind_of_order_is_decided_in_this_method": false}, "notes_on_the_results": {"notes": ["The cut breaks 20.5 Mo–Mo (2.94 to 3.03 Å), 10.2 Ga–Ga (3.03 Å), 7.7 Mo–C (2.11 Å), 7.7 Mo–Ga (2.73 to 2.76 Å), 5.1 Mn–Mn (3.03 Å), 5.1 Mo–Mn (2.80 Å), 2.6 Mn–C (2.02 Å) and 2.6 Mn–Ga (2.66 Å) bonds per nm², for the two new faces together.", "The remaining notes are on the crystal's structure and ground state.", "The magnetic order is undecided, since the lowest states are too close to rank with confidence."]}, "run_times": {"this_property": ["The learned potential PET-OMat, first guess at the structure, which DFT may not use (8 atoms): 10 s on 4 vCPUs (AMD EPYC).", "The learned potential PET-OMat, screening and relaxations of candidate slabs, 3 runs (at most 96 atoms): from 21 s (1 face) to 3.0 min (14 faces) on 16 vCPUs (AMD EPYC), summing to 4.4 min.", "r²SCAN relaxation in a fixed cell, 3 runs (spin-polarised, cell with vacuum): from 26 s (8 atoms, 144 k-points, 5 steps) to 2.4 min (32 atoms, 36 k-points, 6 steps) on 16 vCPUs, summing to 4.2 min.", "r²SCAN single point, 5 runs (spin-polarised): from 70 s (8 atoms, 1,944 k-points) to 6.7 min (32 atoms, 90 k-points, cell with vacuum) on 16 vCPUs (Intel Xeon), summing to 18 min.", "r²SCAN single point (8 atoms, 324 k-points, spin-polarised, cell with vacuum): 72 s on 4 vCPUs (Intel Xeon).", "Together these used 7.1 vCPU-hours.", "These runs were for 3 cuts of its faces together."]}}